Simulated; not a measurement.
{"material": "A free film of polar orthorhombic (Pca2₁) Hf0.5Zr0.5O2 with (111) faces, 6 layers of cations thick, at its crystal's own lattice, with 1 × (OH⁻ added on the polarisation's positive face and H⁺ added on its negative one) in the cell", "series": ["A free film of polar orthorhombic (Pca2₁) Hf0.5Zr0.5O2 with (111) faces, at its crystal's own lattice, with 1 × (OH⁻ added on the polarisation's positive face and H⁺ added on its negative one) in the cell. What changes is the thickness.", "A free film of polar orthorhombic (Pca2₁) Hf0.5Zr0.5O2 with (111) faces, 6 layers of cations thick, at its crystal's own lattice. What changes is what cancels the polarisation's bound charge.", "A free film of a compound in the phase polar orthorhombic (Pca2₁) with (111) faces, 6 layers of cations thick, at its crystal's own lattice, with 1 × (OH⁻ added on the polarisation's positive face and H⁺ added on its negative one) in the cell. What changes is the compound."], "method": "Plane-wave PAW DFT in VASP 6.6.1, with static nuclei and a 600 eV cutoff, on a neutral periodic film of Zr12Hf12O49H2 with 14 Å of vacuum and a dipole correction. It was cut from the crystal's r²SCAN+rVV10 structure (indexed on a cell of 5.248, 5.039 and 5.061 Å at 90.0°, 90.2° and 90.0°), with a face of 7.142 × 7.275 Å at 60.9°. Hf and Zr fill alternate planes, which cross the film. Energies are on a 1×2 k-mesh that is shifted off Γ. Levels are on a 2×2 one with Γ, which can miss a band's edge, and so are HSE06's energies, as differences from r²SCAN+rVV10's. One-shot HSE06 is HSE06's energy and levels on r²SCAN+rVV10's orbitals, without self-consistency. There is no vibrational energy, substrate or electrode. The learned potential PET-MAD, with an electrostatic term of ours, relaxed 792 arrangements of a face on 1 cut of the crystal, with the inside held, and then 48 whole films. It also relaxed 2 starts made from the forms that like films take at another thickness or strain, in a smaller cell or in a like compound, or from its own with Hf and Zr exchanged. With steps from PET-MAD, r²SCAN+rVV10 relaxed 4 structures, and this is the lowest that keeps the phase. The others ended +0.03, +0.09 and +0.12 eV from it. No larger cell was searched, and no other phase unless this film or a like one fell into it. Every atom was free, with no symmetry. The other functionals' values are single points on that structure and on its crystal's. By our own marks, a film keeps its phase if at most a twentieth of its middle layers' bonds break, as few are new, and as vectors they lie within 0.35 Å of the crystal's on average. A bond that moves by over 1.2 Å counts as broken.", "known_errors": ["We have no measured energy for this sort of ending.", "The crystals' ionisation energies in HSE06, one-shot or self-consistent, against 9 from photoemission on oxides and GaN: 7% off on average (our mark is 10%), and 3 are too large in size; the changes between them are 71% off (mark 50%), and 24 of 27 go the right way. This missed our marks.", "A search with twice the effort, from another seed, found a lower form, by over 0.02 J/m², in 3 of 34 films with an ending or moved ions that keep their phase. The largest gain was 0.09 J/m², or 8% of their mean surface energy.", "The records give the forms so found, but a film with no such start may have missed as much.", "With hydrogen on the faces, the levels depend on which of several nearly tied arrangements is lowest. In 33 of our first 94 watered films with several forms, those within 0.1 eV of each other differed by over 0.5 eV in the vacuum's step, and by up to 1.9 eV, or 30% of an ionisation energy.", "In PBEsol, Quantum ESPRESSO's energies for each area differ from VASP's by 1.1% on average, in 82 of our bare films.", "On average over the 306 of our bare Hf0.5Zr0.5O2 films that had both, one-shot HSE06 differs from self-consistent HSE06 by 0.2% in the energy for each area, +0.05 eV (+0.6%) in the ionisation energy and +0.13 eV (+2.4%) in the gap."], "thickness_at_the_crystal's_density_nm": 1.77, "r²SCAN+rVV10_phase": "Of the 81 bonds that its middle has as cut, it has broken 0, and it has made 0 new. As vectors they lie 0.03 Å from the crystal's. The coordination there is 6.8. So it keeps its phase.", "energies": {"about": "The film's energy over that of its crystal and the gases, for the area of its two faces, so it's their mean. The cell takes up 1 H2O, as free molecules at 0 K.", "surface_energy_J_per_m2": {"r²SCAN+rVV10": 1.225, "r²SCAN": 1.012, "PBEsol": 0.966, "LDA": 1.137, "one-shot HSE06": 0.947, "spread_as_percent_of_the_main_value": 23}, "the_compound's_usual_phase": "monoclinic (P2₁/c)", "the_film's_energy_over_that_phase's_crystal_and_the_gases_meV_per_cation": {"r²SCAN+rVV10": 328.0, "r²SCAN": 293.5, "PBEsol": 283.3, "LDA": 311.8, "one-shot HSE06": 289.7}, "its_own_crystal's_part_of_that_meV_per_cation": {"r²SCAN+rVV10": 38.7, "r²SCAN": 54.6, "PBEsol": 55.2, "LDA": 43.3, "one-shot HSE06": 66.1}, "energy_of_the_change_from_the_bare_film_eV": {"for": "each pair of charges", "r²SCAN+rVV10": -2.656, "r²SCAN": -2.443, "PBEsol": -2.344, "LDA": -2.736, "one-shot HSE06": -2.123, "methods_agree_on_the_sign": "yes"}}, "r²SCAN+rVV10_stress": {"about": "The film's stress beyond its crystal's, as the mean of its two faces. It's positive where a face would shrink, and x is along the cell's first axis.", "surface_stress_N_per_m": {"xx": 5.43, "yy": 3.0, "xy": 0.14}}, "r²SCAN+rVV10_polarisation": {"the_crystal's_bound_charge_by_formal_charges": "0.87 e on each face of the cell (31 μC/cm²), positive on the bottom", "opposite_charge_of_the_moved_ions_e": 1, "cations'_mean_shift_against_the_anions_along_x_y_and_the_normal_A": {"in_the_crystal": [0.204, -0.127, -0.16], "in_the_film's_middle": [0.205, -0.132, -0.178]}, "about_that_shift": "The film's is the crystal's, plus the mean change in each middle cation's offset from the centre of the 8 anions that are its nearest in the unstrained crystal.", "that_shift_in_the_middle_along_the_crystal's_as_percent_of_it": 104}, "levels_eV": {"the_top's_vacuum_over_the_bottom's": {"r²SCAN+rVV10": -0.64, "r²SCAN": -0.64, "PBEsol": -0.59, "LDA": -0.58}, "about_the_edges": "Against the vacuum beside each face. The film's own edges are its last filled and first empty levels, wherever in the film they lie. The crystal's edges are those of the bulk, placed by the mean potential at the middle layers' cations, so they leave out surface states and confinement.", "the_film's_own_edges": {"r²SCAN+rVV10": {"top": {"ionisation_energy": 5.94, "electron_affinity": 1.89}, "bottom": {"ionisation_energy": 6.58, "electron_affinity": 2.53}, "gap": 4.06}, "one-shot HSE06": {"top": {"ionisation_energy": 6.71, "electron_affinity": 1.41}, "bottom": {"ionisation_energy": 7.35, "electron_affinity": 2.05}, "gap": 5.3}}, "the_crystal's_edges": {"r²SCAN+rVV10": {"top": {"ionisation_energy": 6.39, "electron_affinity": 1.84}, "bottom": {"ionisation_energy": 7.03, "electron_affinity": 2.48}, "gap": 4.55}, "one-shot HSE06": {"top": {"ionisation_energy": 7.14, "electron_affinity": 1.36}, "bottom": {"ionisation_energy": 7.78, "electron_affinity": 2.0}, "gap": 5.78}}, "change_in_the_crystal's_ionisation_energy_from_the_bare_film_as_the_faces'_mean": {"r²SCAN+rVV10": -0.59, "one-shot HSE06": -0.59, "methods_agree_on_the_sign": "yes"}}, "r²SCAN+rVV10_structure": {"about": "Coordinations are Hoppe's effective ones, with their weighted bond lengths. An anion's charge is Bader's, with its hydrogens'. A face's anions are those down to 1.2 Å under its outer layer of cations.", "space_group_within_0.05_A": "P1", "its_cut_leaves_two_like_faces": false, "the_crystal": {"coordination": 6.8, "bond_A": 2.139, "bader_charge_e": 2.67, "anions": ["4 O on 3 cations at 2.11 Å, -1.33 e", "4 O on 4 cations at 2.18 Å, -1.35 e"]}, "layers_of_cations_from_the_top": {"coordination": [5.9, 6.8, 6.8, 6.8, 6.7, 6.0], "bond_A": [2.119, 2.139, 2.139, 2.141, 2.139, 2.141], "bader_charge_e": [2.65, 2.68, 2.67, 2.67, 2.67, 2.65]}, "spacings_between_them_A": [2.938, 2.953, 2.947, 2.943, 2.962], "their_changes_from_the_crystal's_percent": [-0.4, 0.1, -0.1, -0.2, 0.4], "each_face's_anions_and_any_foreign_ones_inside": {"top": ["1 O on 2 cations at 2.00 Å, -1.27 e", "4 O on 3 cations at 2.15 Å, -1.34 e", "2 O on 4 cations at 2.18 Å, -1.33 e", "1 OH on 2 cations at 2.20 Å, -0.71 e"], "bottom": ["1 O on 2 cations at 2.02 Å, -1.28 e", "4 O on 3 cations at 2.18 Å, -1.33 e", "2 O on 4 cations at 2.19 Å, -1.35 e", "1 OH on 2 cations at 2.27 Å, -0.69 e"]}, "cell_A": [[7.142, 0.0, 0.0], [3.541, 6.355, 0.0], [0.0, 0.0, 32.8]], "fractional_positions": {"H": "0.6263 0.6318 0.7868; 0.3844 0.8420 0.2132", "O": "0.5839 0.5855 0.7628; 0.0770 0.2902 0.7518; 0.6492 0.1817 0.7451; 0.1364 0.6537 0.7433; 0.4788 0.9632 0.7299; 0.0121 0.0043 0.7064; 0.4724 0.5015 0.6960; 0.8465 0.5924 0.6942; 0.2699 0.2742 0.6708; 0.7389 0.9723 0.6614; 0.3278 0.8627 0.6581; 0.8163 0.3114 0.6542; 0.1398 0.6592 0.6383; 0.6719 0.6807 0.6163; 0.1350 0.1799 0.6069; 0.5160 0.2706 0.6036; 0.9238 0.9576 0.5804; 0.3926 0.6626 0.5722; 0.9887 0.5450 0.5689; 0.4758 0.9956 0.5638; 0.7993 0.3419 0.5485; 0.3328 0.3625 0.5264; 0.7934 0.8595 0.5166; 0.1709 0.9576 0.5139; 0.5818 0.6390 0.4908; 0.0504 0.3486 0.4823; 0.6497 0.2267 0.4789; 0.1357 0.6784 0.4741; 0.4580 0.0258 0.4591; 0.9923 0.0464 0.4366; 0.4535 0.5411 0.4269; 0.8255 0.6424 0.4234; 0.2412 0.3211 0.4006; 0.7070 0.0343 0.3930; 0.3132 0.9093 0.3896; 0.7959 0.3617 0.3838; 0.1142 0.7093 0.3722; 0.6530 0.7286 0.3448; 0.1109 0.2255 0.3365; 0.4874 0.3254 0.3328; 0.8878 0.0075 0.3130; 0.3404 0.7384 0.3079; 0.9797 0.5897 0.2985; 0.4478 0.0483 0.2943; 0.7596 0.4092 0.2746; 0.3149 0.3995 0.2517; 0.7734 0.9002 0.2470; 0.0783 0.0550 0.2456; 0.4426 0.7240 0.2317", "Hf": "0.3234 0.3172 0.7285; 0.3265 0.7897 0.7214; 0.0054 0.9944 0.6374; 0.9892 0.4830 0.6358; 0.6657 0.6735 0.5480; 0.6533 0.1619 0.5443; 0.3252 0.3566 0.4581; 0.3128 0.8450 0.4550; 0.9861 0.0372 0.3685; 0.9714 0.5308 0.3645; 0.6428 0.7319 0.2783; 0.6338 0.2035 0.2750", "Zr": "0.8160 0.3360 0.7218; 0.8123 0.8658 0.7204; 0.4850 0.5311 0.6321; 0.4718 0.0238 0.6284; 0.1415 0.2184 0.5421; 0.1322 0.7058 0.5393; 0.8027 0.8993 0.4523; 0.7913 0.3892 0.4490; 0.4594 0.5830 0.3627; 0.4519 0.0724 0.3597; 0.1225 0.2725 0.2747; 0.1232 0.7712 0.2663"}}, "run_times": ["a search of the faces with the learned potential PET-MAD, 5 runs (72 to 75 atoms): 229 to 532 s each on 16 vCPUs (AMD EPYC, Intel Xeon).", "relaxations with the learned potential PET-MAD, 3 runs (72 to 75 atoms): 43 to 66 s each on 8 vCPUs (AMD EPYC, Intel Xeon).", "a film's PBEsol single point in Quantum ESPRESSO (72 atoms): 1,368 s on 16 vCPUs (AMD EPYC).", "a crystal's PBEsol single point in Quantum ESPRESSO (12 atoms): 86 s on 8 vCPUs (AMD EPYC)."]}